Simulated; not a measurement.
{"formula": "Sr3Ir2O7", "space_group": "I4/mmm", "property": "magnetic ordering temperature, exchange couplings and magnons", "method": {"name": "r²SCAN linear response, with a classical Monte Carlo", "program": "The DFT code and UppASD 6.0.2"}, "notes": ["These values belong to the calculated collinear order, which may well not be the real one, and another order would have others.", "The spins are turned slightly, with all the electrons free to relax, and the energy is mapped on E = −Σ J e·e over pairs of unit vectors, so a positive J favours parallel spins.", "The Curie–Weiss temperature is much rougher than an ordering temperature, and can have the wrong sign where couplings compete.", "A coupling's neighbours are the number of such pairs that an atom of its first site has, on average.", "An element's sites are numbered as they come in the structure.", "The values leave out spin–orbit coupling.", "The remaining notes are on the crystal's structure and ground state.", "Without a U, r²SCAN can turn an insulating oxide or halide with moments into a metal.", "r²SCAN can give a metal moments that are too large, or that the real one lacks, and can choose the wrong order."], "caution": "Some of these results are doubtful; see the notes after them.", "values": {"neel_temperature_K": 136, "mean_field_temperature_K": 374, "curie_weiss_temperature_K": 353, "model_keeps_the_order": true, "magnon_bandwidth_meV": 638, "mean_spins_with_what_they_induce_μB": {"Ir": 0.9}, "chief_couplings": [{"pair": "Ir–Ir", "distance_Å": 3.92, "neighbours": 4, "spins": "parallel", "J_meV": 37.9}, {"pair": "Ir–Ir", "distance_Å": 4.11, "neighbours": 1, "spins": "opposed", "J_meV": 7.9}, {"pair": "Ir–Ir", "distance_Å": 5.55, "neighbours": 4, "spins": "parallel", "J_meV": -18.2}, {"pair": "Ir–Ir", "distance_Å": 5.68, "neighbours": 4, "spins": "opposed", "J_meV": -5.0}, {"pair": "Ir–Ir", "distance_Å": 6.9, "neighbours": 4, "spins": "opposed", "J_meV": 2.2}, {"pair": "Ir–Ir", "distance_Å": 7.85, "neighbours": 4, "spins": "parallel", "J_meV": 4.3}, {"pair": "Ir–Ir", "distance_Å": 8.78, "neighbours": 8, "spins": "parallel", "J_meV": -1.3}, {"pair": "Ir–Ir", "distance_Å": 8.78, "neighbours": 8, "spins": "opposed", "J_meV": 0.0}]}, "measured": ["Measured on Sr3Ir2O7 (phase not stated): Curie-Weiss temperature -17 K (single crystal, in the basal plane, Curie-Weiss fit at 7 T).", "Measured on Sr3Ir2O7 (phase not stated): Néel temperature 285 K (magnetization).", "Measured on Sr3Ir2O7 (phase not stated): Néel temperature 285 K (antiferromagnet, onset of weak ferromagnetism).", "Measured on Sr3Ir2O7 (phase not stated): Néel temperature 285 K (weak ferromagnetic moment at onset)."], "structure": {"cell": {"a": 3.925, "c": 20.625}, "sites": [["Sr", "2a", 0, 0, 0], ["Sr", "4e", 0, 0, 0.1849], ["Ir", "4e", 0, 0, 0.4005], ["O", "2b", 0, 0, 0.5], ["O", "4e", 0, 0, 0.3026], ["O", "8g", 0, 0.5, 0.0967]], "relaxed_in": "r²SCAN", "starting_structure": "a calculated one from the Materials Project"}, "ground_state": {"method": "r²SCAN", "program": "dft", "energy_above_hull_meV_per_atom": 66, "magnetic_order": "antiferromagnetic", "kind_of_order_is_decided_in_this_method": false}, "notes_on_the_results": {"notes": ["An oxide or a halide without a gap is often a false metal, whose couplings can be far from the real crystal's.", "In this calculation it is a metal. The moment on O3 (0.14 μB) counts as induced, and not as a spin. Induced moments are by Hirshfeld's partitioning.", "All of one atom's couplings add up to: Ir +96.7 meV. In such a sum each counts as positive where it favours this order. The model fades them out between 12 and 24 Å, and each sum is of the faded ones, though the chief couplings are given whole. In the model, parallel spins lie 2.6 meV per spin above this order, with the structure held.", "In the model this order is stable against every small turn, so no spiral, canting or other order lies lower.", "In one direction its order has next to no stiffness, since its layers or chains are hardly coupled or since couplings cancel, and a lone layer or chain of such spins never quite orders. So the Monte Carlo's figure is only an estimate: the temperature at which the order spreads across the finite sample that was simulated, or across one of its layers. Whether and where the real crystal orders would depend on its anisotropy and on quantum fluctuations, which are left out. Couplings that oppose this order cancel 55% of those that favour it. The Monte Carlo's figure is sensitive to errors in that share.", "The magnons are from linear spin-wave theory without anisotropy, and long waves travel at 13 km/s in the fastest direction. The long waves' speed in the slowest direction couldn't be settled. But the long waves depend too much on distant couplings for that to be given as a value. The higher magnons would be broadened by the electrons' spin flips. The model holds these small moments at a fixed size, so its magnons may be far off.", "The response is on a k-mesh of 675 points, with a smearing of 0.1 eV.", "Moments this small change their size as they turn, which the model leaves out, so the temperatures may be wrong by a factor of two or more.", "A metal's distant couplings converge slowly. In our test on 142 metals of up to 16 atoms, by the force theorem, a k-mesh 1.5 times as fine, with the couplings faded out by 36 Å, changed the mean-field temperature by a median 1%. It changed those stiffnesses and magnon speeds that we would give as values by a median 3%, and one in ten by over 14%, and it reversed the order's stability against small turns in 9 of the metals.", "The remaining notes are on the crystal's structure and ground state.", "The gap with spin–orbit coupling isn't given, since it didn't pass our checks.", "The crystal's relaxation began in space group C2/m with 12 atoms in the primitive cell, and ended within 0.03 Å of the higher symmetry of space group I4/mmm.", "Another structure of this formula, one from the Materials Project in space group Ccce, lies 36 meV per atom below the crystal.", "The magnetic order is undecided, since the lowest states are too close to rank with confidence."]}, "run_times": {"this_property": ["r²SCAN single point (12 atoms, 100 k-points, spin-polarised, light settings): 13 s on 4 vCPUs (AMD EPYC).", "r²SCAN single point with exchange couplings (12 atoms, 675 k-points, spin-polarised): 11 min on 8 vCPUs (Intel Xeon).", "UppASD, classical Heisenberg Monte Carlo temperature scan with the model's ground state and spin waves (2 spins and 716 couplings per cell, supercells of some thousands of spins): 8.4 min on 2 vCPUs (AMD EPYC).", "Together these used 1.8 vCPU-hours."]}}